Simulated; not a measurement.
{"formula": "Rb3NaZn2H8", "space_group": "P-3m1", "property": "refractive index and optical absorption", "method": {"name": "r²SCAN by independent particles, moved to HSE06's gap, without excitons, local fields, phonons or spin–orbit coupling", "program": "dft", "known_error": "In our tests on 54 crystals with direct gaps over 1.2 eV, it missed the refractive index measured below the gap by 3% on average, while Abbe numbers were about a quarter too high, and absorption near the edge was often only half the measured."}, "notes": ["The remaining notes are on the crystal's structure and ground state.", "The gap in r²SCAN is typically 20 to 30% too narrow, by our tests."], "structure": {"cell": {"a": 5.925, "c": 7.83}, "sites": [["Rb", "1a", 0, 0, 0], ["Rb", "2d", "1/3", "2/3", 0.3165], ["Na", "1b", 0, 0, 0.5], ["Zn", "2d", "1/3", "2/3", 0.7556], ["H", "2d", "1/3", "2/3", 0.9609], ["H", "6i", 0.183, 0.817, 0.676]], "relaxed_in": "r²SCAN", "starting_structure": "a calculated one, made by putting other elements into a structure from the Materials Project or the Crystallography Open Database and relaxing it with the learned potential PET-OMat"}, "values": {"refractive_index_at_long_wavelengths": 1.71, "electronic_permittivity": 2.91, "refractive_index_at_589_nm": 1.75, "refractive_index_at_589_nm_by_polarisation": {"across c": 1.75, "along c": 1.74}, "birefringence_at_long_wavelengths": 0.006, "birefringence_at_589_nm": 0.008, "abbe_number": 25, "onset_of_direct_absorption_at_1_per_μm_eV": 5.36, "onset_above_band_gap_eV": 0.4, "onset_of_direct_absorption_at_10_per_μm_eV": 5.62, "direct_absorption_at_589_nm_per_μm": 0, "efficiency_of_an_ideal_solar_cell_0.5_μm_thick_by_direct_absorption_percent": 0.0}, "ground_state": {"method": "r²SCAN", "program": "dft", "energy_above_hull_meV_per_atom": 1, "magnetic_order": "none"}, "notes_on_the_results": {"notes": ["Every transition is moved up by 0.65 eV, which makes the least direct gap 5.02 eV, as in HSE06. The band gap in HSE06 is 4.96 eV, and without phonons nothing is absorbed between the two.", "The transition across r²SCAN's least direct gap, at Γ, is weak: its Kane energy 2|p|²/m is 0.49 eV, as a mean over polarisations (0.00 across c and 1.5 along c). The first transition at that point whose mean Kane energy is 1 eV or more lies 0.70 eV higher.", "Direct absorption that is under 1 per μm, but can still matter in a thick piece, begins at the least direct gap of 5.02 eV.", "Some polarisation reaches 1 per μm at 5.10 eV, and at 5.37 eV all of them do, a spread of 0.26 eV. By axis, it is first reached at 5.37 eV across c and 5.10 eV along c.", "Up to 12 eV, the mean ε₂, smoothed by 0.1 eV, has a peak of 8.0 at 6.6 eV.", "The onsets share the error of HSE06's gap. In our tests on crystals other than halides to which it gave 4 to 6 eV, HSE06 missed 14 measured band gaps by 0.4 eV on average, nearly always too narrow, and 28 edges of absorption by as much, either way."]}, "run_times": {"this_property": ["HSE06 single point with band energies (14 atoms, 36 k-points, bands at 4 k-points): 22 s on 16 vCPUs (Intel Xeon).", "r²SCAN single point with independent-particle optics (14 atoms, 100 k-points, 83 bands, k·p interpolation between the k-points): 31 s on 4 vCPUs (Intel Xeon).", "r²SCAN single point with independent-particle optics (14 atoms, 100 k-points, 1 k-point for the optics, 27 empty bands): 12 s on 4 vCPUs (Intel Xeon).", "Together these used 8.7 vCPU-minutes."]}}